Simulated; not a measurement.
{"formula": "Ti6RuTe2", "space_group": "P-62m", "property": "electric field gradients and quadrupole couplings", "method": {"name": "r²SCAN", "program": "dft", "known_error": "In our tests on 74 crystals, 83 quadrupole couplings of various elements lay typically 10% from the measured ones, and within 25% four times in five, though small ones can be far off."}, "notes": ["The gradients are for atoms at rest. Vzz is the tensor's principal value of largest size. A coupling is the size of eQVzz/h, for the isotope's tabulated quadrupole moment Q (Stone, IAEA, INDC(NDS)-0833, 2021). A site's number counts its element's sites in the structure's order.", "Spin–orbit coupling is left out, which can move the gradients at and beside Te. In our tests it moved some heavy elements' by next to nothing, and Bi's in Bi₂Se₃ by over half."], "caution": "Some of these results are doubtful; see the notes after them.", "structure": {"cell": {"a": 7.343, "c": 3.436}, "sites": [["Ti", "3f", 0.4008, 0, 0], ["Ti", "3g", 0.7518, 0, 0.5], ["Ru", "1a", 0, 0, 0], ["Te", "2d", "1/3", "2/3", 0.5]], "relaxed_in": "r²SCAN", "starting_structure": "a calculated one from the Open Quantum Materials Database"}, "values": {"sites": {"Ti1": {"Vzz_1e21_V_per_m2": -4.36, "asymmetry": 0.76, "Vzz_axis": "at right angles to c (towards a neighbouring Ru)", "isotope": "49Ti", "quadrupole_coupling_size_MHz": 26.0, "highest_NQR_line_MHz": 5.23}, "Ti2": {"Vzz_1e21_V_per_m2": -2.6, "asymmetry": 0.8, "Vzz_axis": "along c", "isotope": "49Ti", "quadrupole_coupling_size_MHz": 15.5, "highest_NQR_line_MHz": 3.1}, "Ru": {"Vzz_1e21_V_per_m2": 18.4, "asymmetry": 0.0, "isotope": "101Ru", "quadrupole_coupling_size_MHz": 204, "highest_NQR_line_MHz": 61.2}, "Te": {"Vzz_1e21_V_per_m2": -5.82, "asymmetry": 0.0}}}, "ground_state": {"method": "r²SCAN", "program": "dft", "energy_above_hull_meV_per_atom": 110, "magnetic_order": "none"}, "notes_on_the_results": {"notes": ["At Ru and Te, a coarser mesh of k-points may change the gradient by up to a quarter, or by 0.04 × 10²¹ V/m² where it is small."]}, "run_times": {"this_property": ["r²SCAN single point with electric field gradients (9 atoms, 2,904 k-points): 22 s on 16 vCPUs (AMD EPYC).", "r²SCAN single point with electric field gradients (9 atoms, 1,539 k-points): 45 s on 4 vCPUs (AMD EPYC).", "Together these used 8.9 vCPU-minutes."]}}